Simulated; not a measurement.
{"formula": "Mg4IrZn", "space_group": "I4/mcm", "property": "electric field gradients and quadrupole couplings", "method": {"name": "r²SCAN", "program": "dft", "known_error": "These runs use's own PAW data, which differ from the ground state's."}, "notes": ["The gradients are for atoms at rest. Vzz is the tensor's principal value of largest size. A coupling is the size of eQVzz/h, for the isotope's tabulated quadrupole moment Q (Stone, IAEA, INDC(NDS)-0833, 2021).", "Spin–orbit coupling is left out, which can move the gradients at and beside Ir. In our tests it moved some heavy elements' by next to nothing, and Bi's in Bi₂Se₃ by over half."], "caution": "Some of these results are doubtful; see the notes after them.", "values": {"sites": {"Mg": {"Vzz_1e21_V_per_m2": -2.46, "asymmetry": 0.97, "isotope": "25Mg", "quadrupole_coupling_size_MHz": 11.8, "highest_NQR_line_MHz": 3.15}, "Ir": {"Vzz_1e21_V_per_m2": -11.5, "asymmetry": 0.0, "Vzz_axis": "along c (towards a neighbouring Zn)", "isotope": "191Ir", "quadrupole_coupling_size_MHz": 227, "highest_NQR_line_MHz": 114}, "Zn": {"Vzz_1e21_V_per_m2": -9.85, "asymmetry": 0.0, "isotope": "67Zn", "quadrupole_coupling_size_MHz": 29.1, "highest_NQR_line_MHz": 8.72}}}, "structure": {"cell": {"a": 6.474, "c": 10.941}, "sites": [["Mg", "16l", 0.1742, 0.6742, 0.138], ["Ir", "4a", 0, 0, 0.25], ["Zn", "4c", 0, 0, 0]], "relaxed_in": "r²SCAN", "starting_structure": "a calculated one from the Alexandria database"}, "ground_state": {"method": "r²SCAN", "program": "dft", "energy_above_hull_meV_per_atom": 64, "magnetic_order": "none"}, "notes_on_the_results": {"notes": ["By Löwdin's projections in the DFT code, Ir's d orbitals hold 8.83 electrons, and dxy + dx²−y² − (dxz + dyz)/2 − dz² is +0.14, with z along the axis of Vzz. These counts move charge from anions to cations, so they compare only between sites with like neighbours, and to about 0.03 electron. A positive imbalance makes Vzz more positive, but uneven p orbitals, which aren't counted, often outweigh it.", "The gradient at Ir is less sure than the known error says.", "At Mg and Zn, a coarser mesh of k-points may change the gradient by up to a quarter, or by 0.04 × 10²¹ V/m² where it is small.", "Where the asymmetry is near 1, Vzz's sign and axis say little."]}, "run_times": {"this_property": ["r²SCAN single point with electric field gradients (12 atoms, 800 k-points): 76 s on 4 vCPUs (Intel Xeon).", "r²SCAN single point with electric field gradients on a coarser k-mesh as a check (12 atoms, 432 k-points): 26 s on 4 vCPUs (Intel Xeon).", "r²SCAN single point (12 atoms, 432 k-points): 26 s on 4 vCPUs (AMD EPYC).", "Together these used 8.5 vCPU-minutes."]}}